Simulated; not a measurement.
{"molecule": "Ag(dmae)", "what": "The cross section and rate for the ionisation of (2-dimethylaminoethoxo)silver by electrons, with its polarisability, in the gas", "formula": "C4H10AgNO", "ligands": {"dmae": "2-dimethylaminoethoxo"}, "about": "Each species is calculated as one molecule in vacuum, in its lowest form found. Molecules are chosen to fill series, and some have never been made.", "series": ["The ions of M(dmae), in the gas", "The ions of AgX, in the gas"], "method": {"structure": "The lowest form found of the neutral, a singlet, from starts that the learned potential OrbMol-v2 proposed. It was relaxed in ωB97X-D3(BJ), in PySCF.", "cross_section": "The binary-encounter-Bethe (BEB) model of Kim and Rudd (Phys. Rev. A 50, 3954), a formula with no fitted constant, on the binding and kinetic energies of Hartree–Fock orbitals from PySCF 2.15.1. Those are in def2-TZVP. The level with the largest share (81%) of the orbital that ωB97X-D3(BJ)'s ion lacks is moved to ωB97M-V's vertical ionisation energy, as is any that lies above that, and the others keep Hartree–Fock's energies, which are often too deep. The rates depend strongly on those levels, so they're rougher than the peak. It's the total over all the ions that a collision gives, but leaves out excitation followed by autoionisation. Orbitals of like energies are listed together. Atoms beyond Ne have that basis uncontracted, and SBKJC core potentials, after Huo and Kim (Chem. Phys. Lett. 319, 576). Ionisation from those cores is left out.", "on_G₀W₀'s_levels": "The same sum, on ωB97X-D3(BJ)'s orbitals in that basis, with their binding energies from PySCF's G₀W₀ (density-fitted, by analytic continuation), and with no level moved. Each estimates a band of the photoelectron spectrum, without spin–orbit coupling, though beyond about 20 eV a real band often breaks up into satellites. Levels that DFT puts deeper than 40 eV only keep DFT's energies, and are marked so. A level's make-up is Löwdin's, in the free atoms' orbitals.", "dipole_and_polarisability": "ωB97M-V without its VV10 term, in PySCF, with all electrons in x2c-TZVPPall and diffuse functions. The polarisability is the electronic part alone, from the dipole in small static fields."}, "checks_against_measurements": ["On 1 measured peak cross section of a transition metal's compound, BEB on Hartree–Fock's levels is off by 0.30 Å² (2.0%), but that is too few to judge. BEB on G₀W₀'s levels is off by 9.7%.", "The rates, and the cross sections away from the peak, aren't checked.", "On 23 measured first photoelectron bands of transition metals' compounds (mostly closed shells), G₀W₀ is off by a mean of 0.25 eV (2.6%) and at most 0.7 eV, which passes the limit of 5% that was set beforehand. Their deeper levels aren't checked.", "On 16 measured polarisabilities (of hydrides, halides, three metallocenes and OsO4), ωB97M-V is off by a mean of 0.31 Å³ (3.6%), which passes the limit of 6% that was set beforehand, as do its trends. It had no case like this one, so this counts as unchecked."], "vertical_ionisation_energy_eV": {"ωB97M-V": 7.45, "PBE0-D3(BJ)": 7.28, "r²SCAN-D4": 7.18, "B2GP-PLYP-D3(BJ)": 7.59, "CCSD(T)": 7.62}, "Hartree–Fock_orbitals_[binding_eV,kinetic_eV,electrons]": [[8.7, 60.4, 2, "moved to the ionisation energy"], [9.0, 58.3, 2], [10.3, 49.5, 2], [12.5, 67.2, 2], [13.1, 46.0, 2], [13.2, 54.6, 2], [13.8, 83.4, 6], [14.1, 77.1, 2], [14.4, 36.9, 2], [14.6, 57.0, 2], [15.2, 35.8, 4], [15.7, 35.0, 2], [17.0, 33.8, 2], [17.9, 29.0, 4], [20.8, 39.1, 2], [23.2, 40.2, 2], [26.4, 38.5, 4], [32.9, 65.8, 2], [33.9, 47.5, 2], [74.1, 75.6, 6], [115.8, 50.5, 2], [306.0, 436.0, 8], [423.9, 601.9, 2], [555.8, 794.5, 2]], "BEB_cross_section_Å²": {"8 eV": 0.0908, "10 eV": 0.556, "12 eV": 1.27, "15 eV": 2.75, "20 eV": 6.62, "30 eV": 12.7, "50 eV": 18.1, "70 eV": 19.6, "100 eV": 19.6, "200 eV": 16.2, "500 eV": 9.85, "1000 eV": 6.06}, "its_peak": {"eV": 82, "Å²": 19.8}, "BEB_rate_coefficient_for_Maxwellian_electrons_m³_per_s": {"kT = 2 eV": {"value": 7.3e-16, "with_the_methods'_highest_and_lowest_ionisation_energies": [6.8e-16, 8.2e-16]}, "kT = 3 eV": {"value": 4.6e-15, "with_the_methods'_highest_and_lowest_ionisation_energies": [4.4e-15, 4.9e-15]}, "kT = 5 eV": {"value": 2.6e-14, "with_the_methods'_highest_and_lowest_ionisation_energies": [2.5e-14, 2.7e-14]}, "kT = 10 eV": {"value": 1.3e-13, "with_the_methods'_highest_and_lowest_ionisation_energies": [1.3e-13, 1.3e-13]}}, "on_G₀W₀'s_levels": {"G₀W₀_levels_[binding_eV,kinetic_eV,electrons,make-up]": [[7.7, 62.0, 4, "68% O 2p"], [9.3, 53.4, 2, "40% N 2p"], [11.1, 82.1, 2, "65% Ag 4d"], [11.7, 85.6, 6, "89% Ag 4d"], [12.0, 74.4, 2, "70% Ag 4d"], [12.3, 45.2, 2, "40% C 2p, 25% H 1s"], [12.6, 49.3, 2, "32% C 2p, 20% O 2p"], [13.1, 50.2, 2, "38% C 2p, 20% O 2p"], [13.6, 33.9, 2, "54% C 2p, 35% H 1s"], [14.1, 32.4, 2, "54% C 2p, 30% H 1s"], [14.5, 32.2, 4, "55% C 2p, 29% H 1s"], [15.9, 34.6, 2, "47% C 2p, 22% H 1s"], [16.6, 29.1, 4, "51% C 2p, 22% H 1s"], [18.7, 40.1, 2, "27% H 1s, 27% C 2p"], [20.7, 41.4, 2, "29% H 1s, 27% C 2s"], [23.3, 39.9, 4, "46% C 2s, 26% H 1s"], [27.7, 66.4, 2, "56% O 2s"], [29.0, 47.3, 2, "40% N 2s, 27% C 2s"], [64.6, 76.1, 6, "100% Ag 4p", "DFT's"], [102.3, 51.5, 2, "100% Ag 4s", "DFT's"], [280.1, 435.5, 8, "99% C 1s", "DFT's"], [393.0, 601.4, 2, "100% N 1s", "DFT's"], [520.0, 793.9, 2, "100% O 1s", "DFT's"]], "BEB_cross_section_Å²": {"8 eV": 0.0858, "10 eV": 0.789, "12 eV": 1.69, "15 eV": 4.07, "20 eV": 8.81, "30 eV": 15.7, "50 eV": 21.5, "70 eV": 22.9, "100 eV": 22.6, "200 eV": 18.4, "500 eV": 11.1, "1000 eV": 6.8}, "its_peak": {"eV": 78, "Å²": 23.0}, "BEB_rate_coefficient_for_Maxwellian_electrons_m³_per_s": {"kT = 2 eV": 1e-15, "kT = 3 eV": 6.3e-15, "kT = 5 eV": 3.4e-14, "kT = 10 eV": 1.6e-13}, "agreement": "Its first level, at 7.63 eV, is 2% above ωB97M-V's vertical ionisation energy. Its peak is 16% above that on Hartree–Fock's levels, and its rate at kT = 3 eV is 38% above theirs."}, "in_ωB97M-V": {"dipole_moment_D": 5.44, "mean_polarisability_Å³": 13.3}, "atoms_in_ωB97X-D3(BJ)_Å": "Ag 0.000 0.000 0.000; O -1.208 -1.099 1.325; C -2.395 -0.420 1.508; C -2.893 0.357 0.272; N -1.937 1.371 -0.229; C -1.827 2.503 0.692; C -2.317 1.833 -1.562; H -2.355 0.290 2.370; H -3.224 -1.122 1.754; H -3.047 -0.367 -0.545; H -3.867 0.843 0.489; H -2.799 3.022 0.815; H -1.492 2.154 1.678; H -1.092 3.226 0.306; H -1.576 2.558 -1.934; H -3.312 2.323 -1.558; H -2.354 0.981 -2.255", "run_times": ["ωB97X-D3(BJ) relaxations of a neutral species, with its vibrations, and its single points in four functionals and with spin–orbit coupling, and its ions at that structure, its Hartree–Fock orbitals and its dipole in small fields, in PySCF (17 atoms): 674 s on 8 vCPUs (AMD EPYC).", "ωB97X-D3(BJ) single points of a neutral and its cation, with the neutral's Hartree–Fock orbitals and G0W0 levels, in PySCF (17 atoms): 167 s on 8 vCPUs (AMD EPYC)."]}